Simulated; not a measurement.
{"subject": "A step of wet etching: the Ge–Ge bond of GeH₂(OH)–GeH₃, attacked in water by ClO⁻, as an oxidant, with 3 further water molecules", "context": "The cluster is a free molecule that stands for one site of germanium, with no lattice to hold it. The etchant is met in alkaline hypochlorite. Clusters and etchants are crossed systematically, so this needn't be a workable etch, and one step's rate isn't a film's etch rate.", "cluster_smiles": "[OH][GeH2:1][GeH3:2]", "etchant_smiles": "[O-:3][Cl:4]", "numbered_atoms": "1 is the centre, 2 leaves it, and 3 or an atom like it attacks, and parts from 4. Protons on N, O, S and halogens are free to move, so the names are of the starting forms.", "total_charge": -1, "method": {"search": "A learned potential (OrbMol-v2), with a correction for the solvent that we fitted to DFT, searched at random for the complexes, intermediates and saddles, with protons passing directly or by way of the other molecules. It kept only paths on which the named etchant breaks the named bond, though a water may bind the centre too, and which leave the cluster's other bonds whole. So an attack by another of the molecules, on another bond or on a capping group may be faster. Most of that search ran on a quicker network that we taught to copy the potential, which then refined the lowest. All structures are closed shells, so no path by way of radicals, or of the solid's own electrons and holes, was searched.", "structures_and_vibrations": "B3LYP-D4 in PySCF, in a C-PCM continuum of water with SMD's radii (but at least 2 Å for metals), then converged the lowest candidates, followed each saddle downhill to both its ends by relaxations in short steps, and gave the vibrations, by differences of its forces. Its basis is def2-SVP on H to F, and def2-TZVP on heavier atoms without the main groups' f functions, with diffuse functions on N, chalcogens and halogens. Every structure, vibration and energy here is from DFT or beyond. ", "energies": "Final energies are single points by PySCF, in the def2-TZVPD basis with density fitting, in SMD's continuum of water at 25 °C, with SMD18's radii for Br and I and at least 2 Å for each metal. Elements past Kr have def2's scalar-relativistic core potentials, and there is no other relativity, no spin–orbit coupling and no counterpoise correction. The second continuum is C-PCM, with 1.2 times the van der Waals radii (1.32 Å for H, and at least 2.4 Å for metals) and no surface tensions. The values in a vacuum are on the same structures. There most ions with two or more negative charges don't bind their last electrons, which only the basis holds in. CCSD(T) is a composite estimate of its basis limit in a vacuum, with ωB97M-V's solvation energy added: Hartree–Fock in quadruple zeta, MP2's correlation extrapolated from triple and quadruple zeta (both by PySCF), and Psi4's DLPNO-CCSD(T) less its local MP2 in triple zeta, with its normal cut-offs, but for a tight one on pairs and looser ones on triples. The bases are jun-cc-pV(n+d)Z for H, B to F and Al to Cl, cc-pwCVnZ for the d block, and aug-cc-pwCVnZ less its highest diffuse shell for the heavier p block, with core potentials from Cu on. The d block's outer cores and the heavier p block's d shells are correlated, and other cores are frozen. On 14 small reactions of ours, the local approximation was 0.014 eV (0.6% of their mean size) from canonical CCSD(T) on average, and at most 0.04 eV (3%), and bound every complex a little too weakly.", "charges_and_bond_orders": "Charges, Wiberg's bond orders (both in intrinsic atomic orbitals) and frontier levels are ωB97M-V's in SMD. Atoms are numbered by their lines in that point's own structure, and angles are in degrees.", "free_energies": "A free energy adds to each method's energy the zero-point and thermal terms of a rigid rotor and harmonic oscillator, with Grimme's free-rotor entropy for soft modes, at 1 mol/L. Each state is the lowest arrangement that was found for it, with no symmetry number or entropy of conformers, so values are for one bond. Changes of conformer and of hydrogen bonds, the moves of protons away from an intermediate's centre or within the reactants' and products' complexes, and a metal's uptake of water are all taken to be fast.", "barriers_and_rates": "The barrier is the largest rise in free energy along the path, from the separate reactants, their complex, or any intermediate that is reached before that rise's top. B3LYP-D4, with estimated thermal terms, judges which minima off the path are so reached. But where such a minimum seemed deep enough to raise the barrier, and its way in lay within about 30 kJ/mol of that top, ωB97M-V at 25 °C settles it for all methods. Every method's barrier is along the path that is lowest by ωB97M-V, which needn't be its own lowest. Rates are Eyring's, with no tunnelling or recrossing. The continuum is that of pure water at 25 °C at every temperature, which is a rough stand-in for a hot or concentrated bath, and its own entropy is counted in the energy. Bringing molecules together costs a gas's entropy here, so a barrier from the separate reactants probably grows too fast with temperature, by roughly 15 kJ/mol in 100 K, and these rates give no reliable activation energy."}, "known_errors": "These calculations missed their check against measurements, in every method. On 31 measured rates of molecules in water, ωB97M-V's barriers are 13 kJ/mol (17%) off on average, which is over a hundredfold in rate. It orders 49 of 53 clearly different pairs of molecules' rates rightly, but its differences are about as far off as the measured ones are large. Against 19 etch rates of Si, Ge and their compounds, each taken as one site's barrier, it's 27 kJ/mol (30%) off, and orders only 16 of 21 clear pairs rightly, so it doesn't predict selectivities. Its 22 activation energies are 30 kJ/mol (51%) too low on average. No molecule tested an oxidation, fluoride's attack on Si, or any bond of Si or Ge but Si–O, and nothing tested HfO₂, ZrO₂, a low-k film or any III–V compound but AlN. For bonds of Ge, ωB97M-V rightly makes SiGe slower than Si in TMAH, but with a barrier 40 kJ/mol (46%) too high. That of Ge in H₂O₂ is 57 (83%) too high, which wrongly makes it slower than Si there, though it really etches far faster. The products' complex is the lowest oxidised form that was found, which may lie further steps beyond the last saddle. The search sought only the transfer of the oxidant's O, and not of its Cl, which may be much faster. In our own tests, three new searches in place of the one, with an earlier and less thorough way of following them up, moved 102 barriers by 4 kJ/mol (6%) on average, 13 of them by over 10, and by at most 26. Converging and vibrating the structures again in a triple-zeta basis on every atom moved 21 smaller cases' barriers by 1.2 kJ/mol (1.4%) on average, and by at most 4. The forces leave out the grid's response. Adding it, on a finer grid, moved 34 structures' free energies by 0.3 kJ/mol on average (0.4% of a typical barrier), and by at most 3.", "separate_reactants": {"about": "The zero of every level is the cluster alone at 1 mol/L, and the etchant together with its waters at 1 mol/L, each in the continuum.", "cluster": {"centre": "Ge2", "centre's_charge": 0.71, "centre's_neighbours": [{"atoms": "Ge2–Ge3", "group": "GeH₃, which leaves", "length_ang": 2.438, "bond_order": 0.96, "charge": 0.25}, {"atoms": "Ge2–O1", "group": "OH", "length_ang": 1.837, "bond_order": 0.73, "charge": -0.9, "hydrogen_bonds_accepted": 0, "angle_from_the_leaving_atom": 110}, {"atoms": "Ge2–H5", "group": "H", "length_ang": 1.545, "bond_order": 0.93, "charge": -0.11, "angle_from_the_leaving_atom": 113}, {"atoms": "Ge2–H6", "group": "H", "length_ang": 1.539, "bond_order": 0.95, "charge": -0.1, "angle_from_the_leaving_atom": 114}], "highest_filled_eV": -9.608, "lowest_empty_eV": 1.107}, "etchant_with_its_waters": {"molecules": "OCl⁻ + 3 H₂O", "highest_filled_eV": -9.177, "imaginary_modes_counted_as_real_per_cm": ["35i"]}}, "mechanism": "oxidation in several steps", "lowest_path_found": [{"point": "the reactants' complex", "molecules": "Ge₂H₆O + OCl⁻ + 3 H₂O", "free_energy_at_25_C_kJ_per_mol": {"ωB97M-V": 24.0, "PBE0-D3(BJ)": 20.9, "r²SCAN-D4": 18.3, "LC-ωPBE-D3(BJ)": 25.0, "ωB97M-V in C-PCM": 25.8}, "energy_without_thermal_terms_by_ωB97M-V_kJ_per_mol": -41.6, "centre": "Ge2", "centre's_charge": 0.69, "centre's_neighbours": [{"atoms": "Ge2–Ge3", "group": "GeH₃, which leaves", "length_ang": 2.438, "bond_order": 0.96, "charge": 0.23}, {"atoms": "Ge2–O1", "group": "OH", "length_ang": 1.825, "bond_order": 0.75, "charge": -0.88, "hydrogen_bonds_accepted": 1, "angle_from_the_leaving_atom": 110}, {"atoms": "Ge2–H10", "group": "H", "length_ang": 1.541, "bond_order": 0.95, "charge": -0.1, "angle_from_the_leaving_atom": 113}, {"atoms": "Ge2–H11", "group": "H", "length_ang": 1.545, "bond_order": 0.93, "charge": -0.11, "angle_from_the_leaving_atom": 113}]}, {"point": "held point 1", "what": "No lower saddle was found for this part, in which Ge2–O4 forms. In its place this is the structure relaxed with Ge3–O4 held apart, from which DFT falls to this part's other end when it's let go. But that descent doesn't close the held bond, and stops with those atoms still 3.17 Å apart.", "force_left_on_that_bond_eV_per_ang": 0.13, "free_energy_at_25_C_kJ_per_mol": {"ωB97M-V": 29.7, "PBE0-D3(BJ)": 32.7, "r²SCAN-D4": 29.5, "LC-ωPBE-D3(BJ)": 32.2, "ωB97M-V in C-PCM": 30.5}, "energy_without_thermal_terms_by_ωB97M-V_kJ_per_mol": -26.2, "note": "By ωB97M-V, with the thermal terms, it lies under a neighbouring minimum, and so is no barrier from that side.", "centre": "Ge2", "centre's_charge": 0.68, "centre's_neighbours": [{"atoms": "Ge2–Ge3", "group": "GeH₃, which leaves", "length_ang": 2.443, "bond_order": 0.96, "charge": 0.23}, {"atoms": "Ge2–O1", "group": "OH", "length_ang": 1.88, "bond_order": 0.65, "charge": -0.93, "hydrogen_bonds_accepted": 0, "angle_from_the_leaving_atom": 102}, {"atoms": "Ge2–H10", "group": "H", "length_ang": 1.539, "bond_order": 0.93, "charge": -0.11, "angle_from_the_leaving_atom": 117}, {"atoms": "Ge2–H11", "group": "H", "length_ang": 1.534, "bond_order": 0.94, "charge": -0.1, "angle_from_the_leaving_atom": 118}], "other_changing_bonds": [{"atoms": "Ge3–O4", "length_ang": 3.456, "bond_order": 0}], "other_imaginary_modes_counted_as_real_per_cm": ["11i"]}, {"point": "intermediate 1", "what": "an adduct", "molecules": "Ge₂H₆O₂Cl⁻ + 3 H₂O", "free_energy_at_25_C_kJ_per_mol": {"ωB97M-V": 33.7, "PBE0-D3(BJ)": 37.1, "r²SCAN-D4": 30.3, "LC-ωPBE-D3(BJ)": 40.6, "ωB97M-V in C-PCM": 26.4}, "energy_without_thermal_terms_by_ωB97M-V_kJ_per_mol": -36.1, "centre": "Ge2", "centre's_charge": 0.68, "centre's_neighbours": [{"atoms": "Ge2–Ge3", "group": "GeH₃, which leaves", "length_ang": 2.443, "bond_order": 0.94, "charge": 0.22}, {"atoms": "Ge2–O1", "group": "OH", "length_ang": 1.956, "bond_order": 0.53, "charge": -0.9, "hydrogen_bonds_accepted": 1, "angle_from_the_leaving_atom": 96}, {"atoms": "Ge2–O4", "group": "O(Cl)", "length_ang": 2.221, "bond_order": 0.29, "charge": -0.75, "hydrogen_bonds_accepted": 1, "angle_from_the_leaving_atom": 83}, {"atoms": "Ge2–H10", "group": "H", "length_ang": 1.542, "bond_order": 0.93, "charge": -0.11, "angle_from_the_leaving_atom": 119}, {"atoms": "Ge2–H11", "group": "H", "length_ang": 1.536, "bond_order": 0.93, "charge": -0.11, "angle_from_the_leaving_atom": 123}]}, {"point": "saddle 1", "what": "Between the two ends of its descents, Ge3–O4 forms, Ge2–Ge3 breaks and O4–Cl5 breaks.", "unstable_mode_per_cm": "414i", "that_mode_mostly_changes": ["O4–Cl5", "Ge3–O4"], "free_energy_at_25_C_kJ_per_mol": {"ωB97M-V": 94.8, "PBE0-D3(BJ)": 79.5, "r²SCAN-D4": 50.9, "LC-ωPBE-D3(BJ)": 123.3, "ωB97M-V in C-PCM": 83.3}, "energy_without_thermal_terms_by_ωB97M-V_kJ_per_mol": 25.7, "centre": "Ge2", "centre's_charge": 0.8, "centre's_neighbours": [{"atoms": "Ge2–Ge3", "group": "GeH₃(O), which leaves", "length_ang": 2.578, "bond_order": 0.68, "charge": 0.27}, {"atoms": "Ge2–O1", "group": "OH", "length_ang": 1.932, "bond_order": 0.55, "charge": -0.88, "hydrogen_bonds_accepted": 1, "angle_from_the_leaving_atom": 94}, {"atoms": "Ge2–O4", "group": "O(Cl)(Ge)", "length_ang": 1.971, "bond_order": 0.49, "charge": -0.65, "hydrogen_bonds_accepted": 1, "angle_from_the_leaving_atom": 62}, {"atoms": "Ge2–H10", "group": "H", "length_ang": 1.539, "bond_order": 0.92, "charge": -0.12, "angle_from_the_leaving_atom": 128}, {"atoms": "Ge2–H11", "group": "H", "length_ang": 1.544, "bond_order": 0.92, "charge": -0.12, "angle_from_the_leaving_atom": 115}], "other_changing_bonds": [{"atoms": "Ge3–O4", "length_ang": 2.416, "bond_order": 0.23}, {"atoms": "O4–Cl5", "length_ang": 1.952, "bond_order": 0.72}]}, {"point": "the products' complex", "molecules": "Ge₂H₆O₂ + Cl⁻ + 3 H₂O", "free_energy_at_25_C_kJ_per_mol": {"ωB97M-V": -334.7, "PBE0-D3(BJ)": -320.7, "r²SCAN-D4": -329.1, "LC-ωPBE-D3(BJ)": -331.3, "ωB97M-V in C-PCM": -335.1}, "energy_without_thermal_terms_by_ωB97M-V_kJ_per_mol": -411.6, "centre": "Ge2", "centre's_charge": 1.16, "centre's_neighbours": [{"atoms": "Ge2–Ge3", "group": "GeH₃(O), which leaves", "length_ang": 3.256, "bond_order": 0, "charge": 0.81}, {"atoms": "Ge2–O1", "group": "OH", "length_ang": 1.809, "bond_order": 0.75, "charge": -0.86, "hydrogen_bonds_accepted": 1}, {"atoms": "Ge2–O4", "group": "O(Ge)", "length_ang": 1.801, "bond_order": 0.75, "charge": -0.92, "hydrogen_bonds_accepted": 1}, {"atoms": "Ge2–H10", "group": "H", "length_ang": 1.529, "bond_order": 0.92, "charge": -0.1}, {"atoms": "Ge2–H11", "group": "H", "length_ang": 1.53, "bond_order": 0.92, "charge": -0.1}]}], "barrier": {"at_25_C_kJ_per_mol": {"ωB97M-V": 94.8, "PBE0-D3(BJ)": 79.5, "r²SCAN-D4": 50.9, "LC-ωPBE-D3(BJ)": 123.3, "ωB97M-V in C-PCM": 83.3}, "range_over_the_methods_kJ_per_mol": 72.4, "that_range_as_percent_of_ωB97M-V's_barrier": 76, "by_ωB97M-V_it_runs": "from the separate reactants to saddle 1", "its_parts_by_ωB97M-V_kJ_per_mol": {"energy_in_a_vacuum": -26.7, "the_continuum": 52.4, "zero_point_energy": 10.6, "thermal_enthalpy": -2.8, "minus_T_times_entropy": 61.4}, "the_same_rise_by_the_structures'_B3LYP-D4_kJ_per_mol": 72.4}, "rates": [{"celsius": 25, "barrier_by_ωB97M-V_kJ_per_mol": 94.8, "log10_of_the_rate_per_second_with_1_mol_per_L_of_etchant": {"ωB97M-V": -3.8, "PBE0-D3(BJ)": -1.1, "r²SCAN-D4": 3.9, "LC-ωPBE-D3(BJ)": -8.8, "ωB97M-V in C-PCM": -1.8}, "log10_of_the_dilute_rate_constant_from_the_separate_reactants_by_ωB97M-V_L_per_mol_s": -3.8}, {"celsius": 80, "barrier_by_ωB97M-V_kJ_per_mol": 105.7, "log10_of_the_rate_per_second_with_1_mol_per_L_of_etchant": {"ωB97M-V": -2.8, "PBE0-D3(BJ)": -0.5, "r²SCAN-D4": 3.7, "LC-ωPBE-D3(BJ)": -7.0, "ωB97M-V in C-PCM": -1.1}}], "net_reaction": {"about": "That bond's reaction with the neutral reagent, between separate molecules in the continuum with no explicit water, each at 1 mol/L but for water, which is pure. The path's own products may differ from these, as by taking up water. Against eight measured equilibria, ωB97M-V's net reactions are 28 kJ/mol (109%) too favourable for the four in which HF replaces a borate's OH, and 6 (47%) off on average for the rest.", "smiles": "OCl + [OH][GeH2][GeH3] >> Cl + [OH][GeH2][O][GeH3]", "free_energy_at_25_C_kJ_per_mol": {"ωB97M-V": -285.9, "PBE0-D3(BJ)": -270.7, "r²SCAN-D4": -282.6, "LC-ωPBE-D3(BJ)": -288.3, "CCSD(T)": -287.5, "ωB97M-V in C-PCM": -285.5}, "energy_without_thermal_terms_by_ωB97M-V_kJ_per_mol": -290.2}, "other_saddles_or_held_points": {"about": "These are the structures' own B3LYP-D4 energies, with no thermal terms, above the reactants' complex. None is on the paths above.", "list": [{"between": ["the reactants' complex", "the products' complex"], "is_a_saddle": true, "energy_kJ_per_mol": 58.1, "changing_bonds_ang": ["Ge–Ge 2.56", "Ge–O 1.99", "Ge–O 2.61", "O–Cl 1.88"]}]}, "starts_in_the_search": 9001, "series": ["Ge–GeH₃, with H or OH on the centre, in which what changes is the number of OH groups on the centre", "MH₂(OH)–M′H₃, in which what changes is the elements M and M′", "GeH₂(OH)–GeH₃ with each etchant"], "structures_ang": {"the separate cluster": ["O 1.021 1.671 0.957", "Ge -0.526 0.808 0.470", "Ge 0.019 -1.160 -0.861", "H 1.632 1.067 1.407", "H -1.287 0.465 1.771", "H -1.271 1.908 -0.305", "H 0.928 -2.103 -0.048", "H -1.270 -1.915 -1.242", "H 0.755 -0.741 -2.148"], "the reactants' complex": ["O 0.212 1.616 -0.877", "Ge 1.722 0.608 -1.066", "Ge 1.244 -1.709 -0.474", "O -0.983 0.902 1.368", "Cl -1.945 2.167 1.974", "O 1.246 0.633 2.801", "O -2.502 -0.907 0.168", "O -1.918 0.443 -2.248", "H -0.239 1.403 -0.004", "H 2.088 0.790 -2.552", "H 2.818 1.234 -0.175", "H 2.512 -2.569 -0.662", "H 0.796 -1.815 0.996", "H 0.128 -2.276 -1.373", "H 0.399 0.739 2.281", "H 1.694 -0.108 2.368", "H -1.980 -1.723 0.171", "H -1.939 -0.243 0.668", "H -1.139 0.917 -1.877", "H -2.216 -0.100 -1.486"], "held point 1": ["O -1.790 -1.549 2.224", "Ge -1.165 -0.778 0.628", "Ge 0.131 1.116 1.467", "O -0.365 0.003 -1.767", "Cl -1.101 -0.979 -2.940", "O 2.679 -1.623 0.786", "O -1.605 2.342 -1.612", "O 2.196 -0.511 -1.683", "H -2.313 -0.913 2.736", "H -2.474 -0.462 -0.116", "H -0.407 -2.005 0.103", "H 0.910 0.666 2.720", "H 1.129 1.683 0.441", "H -0.833 2.248 1.886", "H 1.807 -1.875 1.124", "H 2.489 -1.211 -0.094", "H -1.991 2.349 -0.724", "H -1.149 1.452 -1.679", "H 1.210 -0.300 -1.739", "H 2.640 0.347 -1.762"], "intermediate 1": ["O -1.697 -1.758 0.646", "Ge -1.463 -0.107 -0.376", "Ge -0.415 1.153 1.435", "O -1.005 1.718 -1.556", "Cl -1.479 1.622 -3.192", "O 2.428 -1.125 -0.812", "O 0.839 -2.497 1.079", "O 1.661 1.491 -1.529", "H -2.186 -1.598 1.467", "H -2.950 0.149 -0.694", "H -0.665 -0.851 -1.457", "H 1.017 0.648 1.703", "H -0.345 2.673 1.183", "H -1.234 0.924 2.727", "H 2.080 -0.226 -1.000", "H 1.816 -1.527 -0.156", "H 1.090 -2.157 1.951", "H -0.124 -2.246 0.976", "H 1.964 2.102 -0.841", "H 0.668 1.613 -1.553"], "saddle 1": ["O -1.901 -0.954 -1.068", "Ge -1.607 0.094 0.528", "Ge -0.107 1.807 -0.680", "O -0.683 1.436 1.637", "Cl -0.983 1.699 3.547", "O 1.761 0.058 2.140", "O 2.377 -0.949 -0.407", "O 0.334 -2.301 -1.619", "H -2.161 -0.397 -1.818", "H -1.174 -1.140 1.341", "H -3.057 0.561 0.777", "H -0.851 3.154 -0.821", "H 1.338 2.084 -0.227", "H -0.005 1.196 -2.109", "H 1.962 -0.307 1.249", "H 0.930 0.564 2.006", "H 1.629 -1.438 -0.838", "H 2.509 -0.166 -0.963", "H 0.212 -3.184 -1.239", "H -0.522 -1.816 -1.433"], "the products' complex": ["O 1.666 -0.304 0.846", "Ge 0.366 -1.231 1.696", "Ge -1.770 -1.400 -0.755", "O -1.193 -0.844 0.883", "Cl 1.323 2.782 1.123", "O -1.721 1.848 1.375", "O 1.732 -0.508 -1.880", "O 0.620 2.089 -1.929", "H 1.584 0.674 0.981", "H 0.726 -2.700 1.471", "H 0.215 -0.722 3.131", "H -0.749 -2.422 -1.285", "H -1.849 -0.144 -1.633", "H -3.151 -2.028 -0.513", "H -0.807 2.202 1.312", "H -1.606 0.887 1.198", "H 1.722 -0.512 -0.890", "H 1.096 -1.194 -2.134", "H 0.978 1.175 -1.991", "H 0.818 2.353 -1.005"]}, "run_times": ["search by a learned potential (OrbMol-v2) plus a model of solvation, 2 runs (11 to 20 atoms): 164 to 903 s each on 16 vCPUs (AMD EPYC).", "convergence of saddles, with the descents to their ends, by B3LYP-D4 in C-PCM water, in PySCF, 3 runs (20 atoms): 431 to 793 s each on 8 vCPUs (AMD EPYC).", "relaxation of the lowest candidates by B3LYP-D4 in C-PCM water, in PySCF, 3 runs (20 atoms): 277 to 407 s each on 8 vCPUs (AMD EPYC, Intel Xeon).", "vibrations by B3LYP-D4 in C-PCM water, in PySCF, 5 runs (20 atoms): 342 to 617 s each on 16 vCPUs (AMD EPYC).", "def2-TZVPD single points in PySCF, in four functionals in SMD water, and in ωB97M-V also in C-PCM and a vacuum, 11 runs (2 to 20 atoms): 9 to 761 s each on 4 vCPUs (AMD EPYC, Intel Xeon).", "search by a learned potential (OrbMol-v2) plus a model of solvation, 4 runs (2 to 10 atoms): 9 to 176 s each on 4 vCPUs (AMD EPYC).", "relaxation of the lowest candidates by B3LYP-D4 in C-PCM water, in PySCF, 5 runs (2 to 11 atoms): 16 to 186 s each on 4 vCPUs (AMD EPYC, Intel Xeon).", "vibrations by B3LYP-D4 in C-PCM water, in PySCF, 5 runs (2 to 11 atoms): 7 to 152 s each on 4 vCPUs (AMD EPYC)."]}